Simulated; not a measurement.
{"formula": "Ni2Rh4Pt3", "space_group": "C2/m", "property": "plasma frequency and Fermi velocity", "method": {"name": "r²SCAN", "program": "The DFT code and BoltzTraP2 26.3.1", "known_error": "In our tests on 28 metals, its plasma frequencies missed the measured ones by 13% in the median and were mostly too high, most of all in the magnets Fe and FeSn, at 1.7 and 2.6 times the measured."}, "notes": ["BoltzTraP2 interpolated the bands from 10784 irreducible k-points. The sums over the Fermi surface are at 300 K, without spin–orbit coupling. The plasma frequency is Drude's, unscreened. All electrons are taken to have one mean free path λ, which isn't calculated. Correlations that make electrons heavier are left out.", "These are the figures of the magnetic order that is given, and can change much with that order.", "The remaining notes are on the crystal's structure and ground state.", "The magnetic orders were compared without spin–orbit coupling, which is strong on Rh, and can change which is lowest.", "r²SCAN can give a metal moments that are too large, or that the real one lacks, and can choose the wrong order."], "structure": {"cell": {"a": 11.44, "b": 3.797, "c": 6.007, "beta": 108.46}, "sites": [["Ni", "4i", 0.3305, 0, 0.9993], ["Rh", "4i", 0.2213, 0, 0.3302], ["Rh", "4i", 0.4424, 0, 0.6682], ["Pt", "2a", 0, 0, 0], ["Pt", "4i", 0.1154, 0, 0.6751]], "relaxed_in": "r²SCAN", "starting_structure": "a calculated one from the Alexandria database"}, "values": {"plasma_frequency_eV": 5.13, "rms_fermi_velocity_1e5_m_per_s": 3.48, "resistivity_times_mean_free_path_1e-16_ohm_m2": 7.28, "lowest_plasma_frequency_eV": 4.45, "highest_plasma_frequency_eV": 5.49, "resistivity_times_mean_free_path_along_best_axis_1e-16_ohm_m2": 6.5, "resistivity_times_mean_free_path_along_worst_axis_1e-16_ohm_m2": 9.4, "spin_polarisation_of_current_percent": -18}, "ground_state": {"method": "r²SCAN", "program": "dft", "energy_above_hull_meV_per_atom": 38, "magnetic_order": "ferromagnetic"}, "notes_on_the_results": {"notes": ["The plasma frequency is 5.49 eV at 12° from a, 5.38 along b and 4.45 at 12° from the normal to the ab plane, with a root mean square of 5.13.", "The resistivity times λ is 6.50 × 10⁻¹⁶ Ω m² at 8° from a, 6.59 along b and 9.40 at 8° from the normal to the ab plane, with a harmonic mean of 7.28.", "The mean plasma frequency is 3.28 eV for the majority spin and 3.95 eV for the minority spin, which add in squares. In these sums the two spins have 0.48 and 0.67 states per eV and atom, with root-mean-square velocities of 3.45 and 3.51 × 10⁵ m/s. With one relaxation time, the current's spin polarisation is 18%, in favour of the minority spin."]}, "run_times": {"this_property": ["r²SCAN single point with band energies, 42 runs (9 atoms, 864 k-points, spin-polarised): from 31 s (bands at 454 k-points) to 54 s (bands at 320 k-points) on 16 vCPUs, summing to 28 min.", "BoltzTraP2, band interpolation and Boltzmann transport, 3 runs (9 atoms, 20 bands): from 8 s (180 irreducible k-points) to 18 s (1,313 irreducible k-points) on 4 vCPUs (AMD EPYC), summing to 37 s.", "BoltzTraP2, band interpolation and Boltzmann transport, 2 runs (9 atoms, 20 bands): 44 s (3,630 irreducible k-points) and 6.1 min (10,784 irreducible k-points) on 32 vCPUs (Intel Xeon).", "Together these used 11 vCPU-hours."]}}